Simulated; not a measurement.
{"formula": "CdAl4As4S", "space_group": "R3m", "property": "electronic permittivity and Born charges", "method": {"name": "HSE06 perturbation theory, with the ions held, on the structure from r²SCAN", "program": "dft", "known_error": "In our tests of HSE06 on 19 crystals without moments, the electronic permittivity was typically 2% from the measured one, and at worst 35% too low."}, "notes": ["The structure's stability wasn't tested in HSE06.", "The remaining notes are on the crystal's structure and ground state.", "The gap in r²SCAN is typically 20 to 30% too narrow, by our tests."], "caution": "Some of these results are doubtful; see the notes after them.", "structure": {"cell": {"a": 4.029, "c": 49.658}, "sites": [["Cd", "3a", 0, 0, 0], ["Al", "3a", 0, 0, 0.1995], ["Al", "3a", 0, 0, 0.4012], ["Al", "3a", 0, 0, 0.5988], ["Al", "3a", 0, 0, 0.8002], ["As", "3a", 0, 0, 0.1498], ["As", "3a", 0, 0, 0.549], ["As", "3a", 0, 0, 0.7505], ["As", "3a", 0, 0, 0.948], ["S", "3a", 0, 0, 0.3555]], "relaxed_in": "r²SCAN", "starting_structure": "a calculated one, made by putting other elements into a structure from the Materials Project or the Crystallography Open Database and relaxing it with the learned potential PET-OMat"}, "values": {"electronic_permittivity": null, "refractive_index": null, "principal_refractive_indices": null, "birefringence": null, "reflectance_below_the_gap": null, "electronic_polarisability_Å3_per_formula_unit": null, "electronic_permittivity_tensor": null, "born_charges_e": null}, "ground_state": {"method": "r²SCAN", "program": "dft", "energy_above_hull_meV_per_atom": 0, "magnetic_order": "none"}, "notes_on_the_results": {"notes": ["The numbers that follow are only as calculated, and are too unsure to count as results. The response to a field didn't converge with the k-points of our usual mesh, and a run on a finer one gave no result.", "Electronic permittivity ε∞, with the ions held: 7.10 in the plane of a and b and 7.12 along c, with a mean of 7.10. Well below the gap and above the vibrations, the mean gives a refractive index of 2.665, and the birefringence is 0.005, with the higher index for a field along c.", "Born charges in e, as means over directions, with their range over an element's sites: Cd +2.16, Al +2.07 to +2.48, As −2.14 to −2.01, S −2.58."]}, "run_times": {"this_property": ["HSE06 single point (10 atoms, 25 k-points): 18 s on 16 vCPUs (AMD EPYC).", "HSE06 DFPT permittivity and Born charges with their ground state (10 atoms, 25 k-points): 3.7 min on 16 vCPUs (AMD EPYC).", "r²SCAN DFPT permittivity and Born charges with their ground state (10 atoms, 25 k-points): 84 s on 4 vCPUs (Intel Xeon).", "r²SCAN DFPT permittivity and Born charges with their ground state (10 atoms, 100 k-points, 240-point k-mesh for the field's response in a reduced basis): 5.2 min on 16 vCPUs (AMD EPYC).", "HSE06 DFPT permittivity and Born charges with their ground state, unfinished (10 atoms, 100 k-points): 5.0 h on 16 vCPUs (AMD EPYC).", "Together these used 83 vCPU-hours."]}}